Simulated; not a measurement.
{"formula": "La4TeSeS2", "space_group": "P2/m", "property": "electric field gradients and quadrupole couplings", "method": {"name": "r²SCAN+rVV10", "program": "dft", "known_error": "In our tests on 74 crystals, 83 quadrupole couplings of various elements lay typically 10% from the measured ones, and within 25% four times in five, though small ones can be far off."}, "notes": ["The gradients are for atoms at rest. Vzz is the tensor's principal value of largest size. A coupling is the size of eQVzz/h, for the isotope's tabulated quadrupole moment Q (Stone, IAEA, INDC(NDS)-0833, 2021). A site's number counts its element's sites in the structure's order.", "Spin–orbit coupling is left out, which can move the gradients at and beside Te. In our tests it moved some heavy elements' by next to nothing, and Bi's in Bi₂Se₃ by over half."], "caution": "Some of these results are doubtful; see the notes after them.", "structure": {"cell": {"a": 7.414, "b": 4.263, "c": 7.512, "beta": 109.06}, "sites": [["La", "2m", 0.2513, 0, 0.7241], ["La", "2n", 0.2705, 0.5, 0.2831], ["Te", "1a", 0, 0, 0], ["Se", "1e", 0.5, 0.5, 0], ["S", "1f", 0, 0.5, 0.5], ["S", "1g", 0.5, 0, 0.5]], "relaxed_in": "r²SCAN+rVV10", "starting_structure": "a calculated one from the Alexandria database"}, "values": {"sites": {"La1": {"Vzz_1e21_V_per_m2": -2.07, "asymmetry": 0.45, "Vzz_axis": "along its bonds to S and Te", "isotope": "139La", "quadrupole_coupling_size_MHz": 10.3, "highest_NQR_line_MHz": 2.17}, "La2": {"Vzz_1e21_V_per_m2": 2.12, "asymmetry": 0.15, "Vzz_axis": "towards a neighbouring Se", "isotope": "139La", "quadrupole_coupling_size_MHz": 10.5, "highest_NQR_line_MHz": 2.25}, "Te": {"Vzz_1e21_V_per_m2": 1.17, "asymmetry": 0.78}, "Se": {"Vzz_1e21_V_per_m2": 0.82, "asymmetry": 0.74}, "S1": {"Vzz_1e21_V_per_m2": -0.23, "asymmetry": 0.16, "isotope": "33S", "quadrupole_coupling_size_MHz": 0.383, "highest_NQR_line_MHz": 0.192}, "S2": {"Vzz_1e21_V_per_m2": -0.18, "asymmetry": 0.84, "isotope": "33S", "quadrupole_coupling_size_MHz": 0.3, "highest_NQR_line_MHz": 0.166}}}, "ground_state": {"method": "r²SCAN+rVV10", "program": "dft", "energy_above_hull_meV_per_atom": 14, "magnetic_order": "none"}, "notes_on_the_results": {"notes": ["At Te, Se, S1 and S2, a coarser mesh of k-points may change the gradient by up to a quarter, or by 0.04 × 10²¹ V/m² where it is small.", "Where the asymmetry is near 1, Vzz's sign and axis say little."]}, "run_times": {"this_property": ["r²SCAN+rVV10 single point with electric field gradients, 2 runs (8 atoms): 23 s (864 k-points) and 35 s (1,760 k-points) on 16 vCPUs (AMD EPYC)."]}}